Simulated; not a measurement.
{"formula": "Bi3RuO7", "space_group": "C222_1", "property": "magnetic ordering temperature, exchange couplings and magnons", "method": {"name": "r²SCAN linear response, with a classical Monte Carlo", "program": "The DFT code and UppASD 6.0.2", "known_error": "On insulators it came within a fifth of the measured ordering temperature for 10 of 16 in our first test, but within a quarter for only 3 of 11 in a second, where it gave 0.5 to 5 times the measured one."}, "notes": ["These values belong to the calculated collinear order, which may well not be the real one, and another order would have others.", "The spins are turned slightly, with all the electrons free to relax, and the energy is mapped on E = −Σ J e·e over pairs of unit vectors, so a positive J favours parallel spins.", "The response is on a k-mesh of 54 points, with 452 empty bands and a smearing of 0.05 eV.", "The model leaves out anisotropy, which can hold a collinear order against a small gain.", "The Curie–Weiss temperature is much rougher than an ordering temperature, and can have the wrong sign where couplings compete.", "A coupling's neighbours are the number of such pairs that an atom of its first site has, on average.", "With the same couplings, quantum spins S would have mean-field and Curie–Weiss temperatures (S + 1)/S times as large as these classical ones.", "An element's sites are numbered as they come in the structure.", "The values leave out spin–orbit coupling.", "The remaining notes are on the crystal's structure and ground state.", "The ground state's band edges weren't searched for again with spin–orbit coupling, so its gap with that may be too wide. The ground state's two gaps alone don't show whether spin–orbit coupling has inverted the bands.", "The magnetic orders were compared without spin–orbit coupling, which is strong on Ru, and can change which is lowest.", "r²SCAN can choose the wrong magnetic order, or give one to a crystal that really has none."], "caution": "Some of these results are doubtful; see the notes after them.", "values": {"neel_temperature_K": null, "mean_field_temperature_K": null, "curie_weiss_temperature_K": -473, "model_keeps_the_order": false, "magnon_bandwidth_meV": null, "mean_spins_with_what_they_induce_μB": {"Ru": 2.51}, "chief_couplings": [{"pair": "Ru–Ru", "distance_Å": 3.75, "neighbours": 2, "spins": "opposed", "J_meV": -47.6}, {"pair": "Ru–Ru", "distance_Å": 6.63, "neighbours": 4, "spins": "opposed", "J_meV": -2.5}, {"pair": "Ru–Ru", "distance_Å": 7.63, "neighbours": 4, "spins": "parallel", "J_meV": -1.4}, {"pair": "Ru–Ru", "distance_Å": 7.78, "neighbours": 2, "spins": "parallel", "J_meV": -3.1}]}, "structure": {"cell": {"a": 7.784, "b": 10.733, "c": 7.5}, "sites": [["Bi", "4a", 0.0439, 0, 0], ["Bi", "8c", 0.2353, 0.2629, 0.7584], ["Ru", "4a", 0.5012, 0, 0], ["O", "4b", 0, 0.1358, 0.25], ["O", "4b", 0, 0.5527, 0.25], ["O", "4b", 0, 0.8621, 0.25], ["O", "8c", 0.1684, 0.3715, 0.0389], ["O", "8c", 0.1983, 0.3816, 0.4671]], "relaxed_in": "r²SCAN", "starting_structure": "a calculated one from the Alexandria database"}, "ground_state": {"method": "r²SCAN", "program": "dft", "energy_above_hull_meV_per_atom": 13, "magnetic_order": "antiferromagnetic"}, "notes_on_the_results": {"notes": ["In this calculation it is an insulator. The moment on O4 (0.17 μB) counts as induced, and not as a spin.", "All of one atom's couplings add up to: Ru +99.0 meV. In such a sum each counts as positive where it favours this order. The model fades them out between 7 and 14 Å, and each sum is of the faded ones, though the chief couplings are given whole. In the model, parallel spins lie 111 meV per spin above this order, with the structure held.", "Cooled in UppASD, the model ends in a spiral or canted state, 1.2 meV per spin below this order. That gain is 2.4% of the cooled state's energy. In that state the Ru–Ru pairs at 6.63 Å that are opposed in this order have a mean cosine of −0.50, and the Ru–Ru pairs at 7.78 Å that are parallel in this order have a mean cosine of −0.50.", "In a classical Monte Carlo (UppASD) the cooled state orders at 117 K, against 393 K in mean field. Since that state isn't the collinear order that was calculated, neither of its temperatures is given as a value.", "The remaining notes are on the crystal's structure and ground state.", "Without a U, the gap in r²SCAN of a compound with moments on an open d shell can be several times too narrow."]}, "run_times": {"this_property": ["r²SCAN single point (44 atoms, 24 k-points, spin-polarised, light settings): 56 s on 16 vCPUs (Intel Xeon).", "r²SCAN single point with exchange couplings (44 atoms, 54 k-points, spin-polarised): 11 min on 32 vCPUs (AMD EPYC).", "UppASD, classical Heisenberg Monte Carlo temperature scan with the model's ground state (4 spins and 164 couplings per cell, supercells of some thousands of spins): 29 s on 16 vCPUs (Intel Xeon).", "Together these used 6.0 vCPU-hours."]}}